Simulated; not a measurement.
{"formula": "La2MnRh3Sn4", "space_group": "P-4m2", "property": "Mössbauer parameters", "of": {"nucleus": "119Sn"}, "method": {"name": "r²SCAN", "program": "dft", "known_error": "In our tests its isomer shifts missed 27 measured ones by 0.12 mm/s on average, and its splittings were typically a quarter off, and too large for tin(II)."}, "notes": ["The parameters are for atoms at rest. Velocities are for the γ ray of 23.87 keV. The splitting has the sign of eQVzz, for the excited level's tabulated quadrupole moment Q of −132 mb (Stone, IAEA, INDC(NDS)-0833, 2021). A site's number counts its element's sites in the structure's order.", "The hyperfine field rests on the calculated magnetic order, leaves out its orbital and dipolar parts, and isn't given as a value. At Sb in Pd₂MnSb it was 15% too large (Phys. Rev. C 13, OSTI 7362589).", "The isomer shift is against CaSnO₃ or SnO₂, from the density at the nucleus by a straight line that is fitted to the measured shifts of 27 sites. How well it ranks similar crystals hasn't been tested.", "Spin–orbit coupling is left out, which can move the gradients at and beside Sn. In our tests it moved some heavy elements' by next to nothing, and Bi's in Bi₂Se₃ by over half.", "The gradients are those of the magnetic state, whose order, uneven filling of the orbitals or slight distortion can give a site a gradient or an asymmetry that the structure's symmetry forbids.", "A range runs over a site's atoms, which the magnetic state makes differ.", "The remaining notes are on the crystal's structure and ground state.", "r²SCAN can give a metal moments that are too large, or that the real one lacks, and can choose the wrong order."], "structure": {"cell": {"a": 4.485, "c": 11.087}, "sites": [["La", "2g", 0, 0.5, 0.2543], ["Mn", "1a", 0, 0, 0], ["Rh", "1b", 0.5, 0.5, 0], ["Rh", "2g", 0, 0.5, 0.6271], ["Sn", "1c", 0.5, 0.5, 0.5], ["Sn", "1d", 0, 0, 0.5], ["Sn", "2g", 0, 0.5, 0.8627]], "relaxed_in": "r²SCAN", "starting_structure": "a calculated one from the Alexandria database"}, "values": {"sites": {"Sn1": {"isomer_shift_mm_per_s": 1.66, "quadrupole_splitting_mm_per_s": 0.76, "Vzz_1e21_V_per_m2": -9.16, "asymmetry": 0.09, "Vzz_axis": "along c", "contact_hyperfine_field_T": null}, "Sn2": {"isomer_shift_mm_per_s": 1.63, "quadrupole_splitting_mm_per_s": 0.78, "Vzz_1e21_V_per_m2": -9.37, "asymmetry": 0.03, "Vzz_axis": "along c", "contact_hyperfine_field_T": null}, "Sn3": {"isomer_shift_mm_per_s": 1.7, "quadrupole_splitting_mm_per_s": {"from": -0.26, "to": -0.24}, "Vzz_1e21_V_per_m2": {"from": 2.92, "to": 3.14}, "asymmetry": {"from": 0.01, "to": 0.09}, "Vzz_axis": "at right angles to c", "contact_hyperfine_field_T": null}}, "mean_isomer_shift_mm_per_s": 1.67}, "ground_state": {"method": "r²SCAN", "program": "dft", "energy_above_hull_meV_per_atom": 55, "magnetic_order": "antiferromagnetic"}, "notes_on_the_results": {"notes": ["At Sn1 the calculation gives a contact hyperfine field of zero.", "At Sn2 the calculation gives a contact hyperfine field of size 0.5 T.", "At Sn3 the calculation gives a contact hyperfine field of size 0.0 to 6.4 T.", "By Löwdin's projections, Sn1's valence shell holds 1.32 s and 2.71 p electrons, of which the p orbital along the axis of Vzz holds 1.00 electrons, and the two across it 0.85 each on average; Sn2's valence shell holds 1.31 s and 2.71 p electrons, of which the p orbital along the axis of Vzz holds 1.00 electrons, and the two across it 0.85 each on average; Sn3's valence shell holds 1.40 s and 3.10 p electrons, of which the p orbital along the axis of Vzz holds 0.99 electrons, and the two across it 1.05 each on average. These counts move charge from anions to cations, so they compare only between sites with like neighbours, and to about 0.03 electron. In our tests an imbalance of under 0.2 electron followed the gradient poorly. In a few test crystals an s electron was worth about +3.6 mm/s of shift, and a p electron −0.4."]}, "run_times": {"this_property": ["r²SCAN single point with electric field gradients, 2 runs (20 atoms, spin-polarised): 56 s (216 k-points) and 80 s (400 k-points) on 16 vCPUs (AMD EPYC).", "r²SCAN single point (20 atoms, 216 k-points, spin-polarised): 94 s on 16 vCPUs (AMD EPYC).", "Together these used 61 vCPU-minutes."]}}